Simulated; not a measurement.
{"formula": "Ga2AlCrSe6", "space_group": "C2/c", "property": "refractive index and optical absorption", "method": {"name": "r²SCAN by independent particles, moved to HSE06's gap, without excitons, local fields, phonons or spin–orbit coupling", "program": "dft", "known_error": "We have no test on magnets, and in our tests on 54 other crystals with direct gaps over 1.2 eV, it missed the refractive index measured below the gap by 3% on average."}, "notes": ["In a magnet one shift for all transitions is crude, and those within an ion's own shell, which colour many such crystals, are missing.", "HSE06 can open a false gap in a magnetic chalcogenide, pnictide or intermetallic compound of V, Cr, Fe, Co or Ni that is really a metal, or make a real gap far too wide: in one of our tests three times the measured one.", "The onsets share the error of HSE06's gap. In our tests on 44 magnetic insulators of 3d metals, HSE06 missed the measured gap, mostly an edge of absorption, by 0.7 eV on average, and was usually too wide.", "The remaining notes are on the crystal's structure and ground state.", "r²SCAN can choose the wrong magnetic order, or give one to a crystal that really has none."], "caution": "The crystal's structure or ground state is in some doubt; see the notes after the results.", "structure": {"cell": {"a": 12.277, "b": 11.283, "c": 6.539, "beta": 100.63}, "sites": [["Ga", "8f", 0.1814, 0.0936, 0.2971], ["Al", "4e", 0, 0.7589, 0.25], ["Cr", "4e", 0, 0.4116, 0.25], ["Se", "8f", 0.1103, 0.4137, 0.6224], ["Se", "8f", 0.1228, 0.2676, 0.1004], ["Se", "8f", 0.1291, 0.091, 0.6302]], "relaxed_in": "r²SCAN", "starting_structure": "a calculated one from the Alexandria database"}, "values": {"refractive_index_at_long_wavelengths": 2.92, "electronic_permittivity": 8.54, "refractive_index_at_589_nm": 3.4, "refractive_index_at_589_nm_by_polarisation": {"at 22° from a": 3.38, "at 11° from c": 3.42, "along b": 3.42}, "birefringence_at_long_wavelengths": 0.042, "birefringence_at_589_nm": 0.046, "abbe_number": null, "onset_of_direct_absorption_at_1_per_μm_eV": 1.71, "onset_above_band_gap_eV": 0.27, "onset_of_direct_absorption_at_10_per_μm_eV": 2.24, "direct_absorption_at_589_nm_per_μm": 9.3, "efficiency_of_an_ideal_solar_cell_0.5_μm_thick_by_direct_absorption_percent": 23.9}, "ground_state": {"method": "r²SCAN", "program": "dft", "energy_above_hull_meV_per_atom": 79, "magnetic_order": "antiferromagnetic"}, "notes_on_the_results": {"notes": ["Every transition is moved up by 0.56 eV, which makes the least direct gap 1.58 eV, as in HSE06. The band gap in HSE06 is 1.44 eV, and without phonons nothing is absorbed between the two.", "The transition across r²SCAN's least direct gap is forbidden or nearly so: its Kane energy 2|p|²/m is under 0.01 eV. The first transition at that point whose mean Kane energy is 1 eV or more lies 1.11 eV higher.", "Some polarisation reaches 1 per μm at 1.66 eV, and at 1.81 eV all of them do, a spread of 0.15 eV. The first polarisation lies at 27° from a and the last along b, 90° apart.", "Up to 9 eV, the mean ε₂, smoothed by 0.1 eV, has a peak of 9.1 at 4.4 eV.", "Light of 589 nm lies above the direct gap, so the index there is the real part of a complex one, which we haven't tested and which can change fast with the wavelength. The mean index doesn't rise from 656 nm to 486, where it is 3.39 and 3.39, so it has no Abbe number.", "Sunlight (AM1.5G) offers 31.4 mA/cm² above the band gap of 1.44 eV, of which a film 500 nm thick on a mirror, with no reflection at its front, absorbs 23.0 by direct transitions. With only the radiative loss of a perfect absorber with that gap, a film's efficiency would be 23.9%.", "The remaining notes are on the crystal's structure and ground state.", "Without a U, the gap in r²SCAN of a compound with moments on an open d shell can be several times too narrow."]}, "run_times": {"this_property": ["HSE06 single point with band energies (40 atoms, 6 k-points, bands at 8 k-points, spin-polarised): 1.8 min on 32 vCPUs (AMD EPYC).", "r²SCAN single point with independent-particle optics (40 atoms, 48 k-points, 12-point k-mesh for the optics, 464 bands, k·p interpolation between the k-points, spin-polarised): 3.4 min on 16 vCPUs (AMD EPYC).", "r²SCAN single point with independent-particle optics (40 atoms, 48 k-points, 1 k-point for the optics, 77 empty bands, spin-polarised): 3.4 min on 16 vCPUs (AMD EPYC).", "Together these used 2.8 vCPU-hours."]}}